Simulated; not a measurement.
{"formula": "SrMg2Cu", "space_group": "Cmcm", "property": "orbital make-up of the electronic states", "method": {"name": "r²SCAN, with Löwdin's projections of the states", "program": "our DFT code", "known_error": "In our tests on 61 crystals, our DFT code and VASP agreed within 0.05 eV on a centre and 1 point on a share nine times in ten, but another choice of orbitals often changes a share by 10 to 60% of itself, and typically moves a centre by 0.1 eV, or by 0.3 for an early metal's d and 0.7 for a metal's p."}, "notes": ["Our DFT code projects the states on free atoms' orbitals, made orthogonal by Löwdin's method, and our own script averages over energy, so counts and shares are approximate.", "A shell's centre is the mean energy of the middle 80% of its filled states, over all its element's atoms, and its marks are the means around their 10% and 90% points. Its count includes its share of the bonds, so a formally empty shell has one too.", "Energies are from the Fermi level, and states are counted down to −12 eV. A shell may have gaps between its marks, so its centre is a mean and needn't be a level. Weight in a distant band can pull a mark far out, and the centre too.", "Densities of states are of both spins, and are converged to about 5%, except beside narrow peaks and in dips. Those at the Fermi level are averaged over about 0.1 eV, so beside a steep edge they take in its tail.", "The empty d shell of Sr is projected on for the shares, and not for the counts.", "The d shell of Sr is wide enough to take in part of the neighbours' states, so its weight at the Fermi level can be too high."], "caution": "Some of these results are doubtful; see the notes after them.", "values": {"filled_shells": {"Cu 3d": {"electrons_per_atom": 9.9, "centre_eV": -2.98, "lower_mark_eV": -3.2, "upper_mark_eV": -2.7}}, "states_at_the_fermi_level_per_eV_per_atom": 0.53, "mean_states_per_eV_per_atom_in_ranges_from_the_fermi_level": {"−1.5 to 0 eV": 0.47, "−0.3 to 0 eV": 0.6, "0 to 0.3 eV": 0.46, "0 to 1.5 eV": 0.46}, "shares_at_the_fermi_level_percent": {"Sr 4d": 39, "Cu 3d": 3, "the rest": 58}, "states_at_the_fermi_level_per_eV_per_atom_of_its_element": {"Sr 4d": 0.83, "Cu 3d": 0.053}}, "structure": {"cell": {"a": 4.388, "b": 11.138, "c": 8.258}, "sites": [["Sr", "4c", 0, 0.0506, 0.25], ["Mg", "8f", 0, 0.3345, 0.0598], ["Cu", "4c", 0, 0.7698, 0.25]], "relaxed_in": "r²SCAN", "starting_structure": "a calculated one from the Alexandria database"}, "ground_state": {"method": "r²SCAN", "program": "our DFT code", "energy_above_hull_meV_per_atom": 25, "magnetic_order": "none"}, "notes_on_the_results": {"notes": ["Within 1.5 eV of the Fermi level the density of states, per eV and atom and averaged over about 0.1 eV, is highest (0.63) at −0.25 eV. It stays above half of that from −1.73 to +1.23 eV, which reaches beyond those 1.5 eV. Within 1.5 eV of the Fermi level it is lowest (0.28) at +1.40 eV.", "The rest of the states lies in shells that aren't named, such as most elements' outer s, or in no orbital, as between the atoms. At the Fermi level it is so large that the named shells are a poor description. Most metals' empty p shells aren't projected on, so their neighbours' counts and shares take in part of that weight."]}, "run_times": {"this_property": ["Our DFT code, r²SCAN single point with density of states, 2 runs (8 atoms, 405 k-points, 2,048-point k-mesh for the density of states): 24 to 33 s each on 16 vCPUs (AMD EPYC).", "Of these, the runs added for the analysis of the shells (methods run: r²SCAN) used 6.4 vCPU-minutes.", "Of these, the runs added for the analysis of the Fermi level (methods run: r²SCAN) used 8.8 vCPU-minutes.", "A calculation may also rest on runs that weren't added for it."]}}